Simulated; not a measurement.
{"formula": "SrSnSe2", "space_group": "R-3m", "property": "relaxed structure and formation energy", "method": {"name": "r²SCAN+rVV10", "program": "dft"}, "notes": ["A learned potential took the relaxation's first steps, and DFT finished it. No distortion of lower symmetry was looked for, except any that an order of spins or orbitals brings, so the crystal may be unstable against one.", "The values with spin–orbit coupling rest on a further run, with no atom moved. All the others leave it out.", "The hull is built from a list of measured and predicted phases of these elements, in the same method. Most of those were relaxed by a learned potential and then loosely by DFT, which in a few left the potential's cell as it was.", "The formation energy is relative to fcc Sr (ferromagnetic in r²SCAN+rVV10, unlike the real metal; the moments lower that metal by about 8 meV per Sr atom), grey Sn and trigonal Se.", "The gap in r²SCAN+rVV10 is typically 20 to 30% too narrow, by our tests."], "values": {"formation_energy_eV_per_atom": -1.358, "energy_above_hull_meV_per_atom": 75, "cohesive_energy_eV_per_atom": 4.06, "band_gap_eV": 1.32, "gap_is_direct": true, "least_direct_gap_eV": 1.32, "density_g_per_cm3": 5.2, "volume_Å3_per_atom": 29.07, "magnetic_order": "none", "formation_energy_with_spin_orbit_eV_per_atom": -1.351, "band_gap_with_spin_orbit_eV": 1.26, "least_direct_gap_with_spin_orbit_eV": 1.26, "dimensions_of_bonding": 3, "is_polar": false, "nearest_neighbours_Å": {"Sn–Se": 3.05, "Sr–Se": 3.1}, "neighbours": {"Sr": "6 Se at 3.10 Å [SrSe₆ octahedron]", "Sn": "6 Se at 3.05 Å [SnSe₆ octahedron]", "Se": "3 Sn at 3.05 Å and 3 Sr at 3.10 Å"}, "lowest_mixture_of_other_formulas": [{"formula": "SnSe", "space_group": "Pnma", "share_of_atoms": 0.5, "formation_energy_eV_per_atom": -0.478, "structure_is_from": "the Materials Project"}, {"formula": "SrSe", "space_group": "Fm-3m", "share_of_atoms": 0.5, "formation_energy_eV_per_atom": -2.388, "structure_is_from": "the Materials Project"}], "energy_above_that_mixture_meV_per_atom": 75}, "structure": {"cell": {"a": 4.34, "c": 21.381}, "sites": [["Sr", "3a", 0, 0, 0], ["Sn", "3b", 0, 0, 0.5], ["Se", "6c", 0, 0, 0.2482]], "relaxed_in": "r²SCAN+rVV10", "before_relaxation": {"source": "a calculated one from the Alexandria database", "space_group": "R-3m", "cell": {"a": 4.384, "c": 21.588}, "sites": [["Sr", "3a", 0, 0, 0], ["Sn", "3b", 0, 0, 0.5], ["Se", "6c", 0, 0, 0.2484]]}}, "notes_on_the_results": {"notes": ["Through its 6 Se, Sr shares edges with 6 Sr and 6 Sn, and corners with 6 Sn. Through its 6 Se, Sn shares edges with 6 Sr and 6 Sn, and corners with 6 Sr.", "Another structure of this formula, one from Alexandria in space group Cm, lies 57 meV per atom below the crystal. That structure has a formation energy of −1.415 eV per atom and 29.4 Å³ per atom, and is listed with 4 atoms in its primitive cell. On its own mesh of k-points, that structure's gap is 0.6 eV in r²SCAN+rVV10 (a full calculation, which looks between those k-points, may find it up to 1 eV narrower, or closed).", "No moments survive from a start with parallel spins.", "The band gap is direct, at the zone-boundary point k = (0, 0, 1.5). Here k is in the reciprocal axes of the conventional cell."], "on_the_method": {"known_error": "On compounds with a large volume per atom in our tests, it missed measured formation enthalpies by 0.06 eV per atom and volumes by 1.7% on average. Its competing phases and elements may have used any of our builds. Put on one zero, their energies agreed within 0.13 meV per atom in nine of ten, but about one magnetic run in fifty ended in another state."}}, "run_times": {"relaxation_and_ground_state": ["The learned potential PET-MAD, first guess at the structure, which DFT may not use (4 atoms): 9 s on 4 vCPUs (AMD EPYC).", "r²SCAN+rVV10 single point, 2 runs (4 atoms): 8 s (64 k-points) and 12 s (108 k-points, spin-polarised) on 4 vCPUs (Intel Xeon).", "r²SCAN+rVV10 relaxation, 2 runs (4 atoms): 13 s (108 k-points, 5 steps) and 20 s (392 k-points, 3 steps) on 4 vCPUs (Intel Xeon).", "r²SCAN+rVV10 single point with band energies, 2 runs (4 atoms, 108 k-points): 7 s (bands at 12 k-points) and 9 s (bands at 68 k-points) on 4 vCPUs (Intel Xeon).", "r²SCAN+rVV10+SOC single point with band energies (4 atoms, 64 k-points, bands at 9 k-points): 12 s on 4 vCPUs (Intel Xeon).", "Together these used 6.0 vCPU-minutes."]}}